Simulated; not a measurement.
{"formula": "LaAlTe2", "space_group": "Pm", "property": "dielectric response", "method": {"name": "r²SCAN perturbation theory for the field, and r²SCAN+rVV10 finite displacements for the vibrations, at 0 K", "program": "dft", "known_error": "In our tests against measurements, in r²SCAN, electronic permittivities of main-group and closed-shell compounds were typically 4% too high (65 crystals), and static ones from 20 to 40 were 16% off (20, mostly measured at room temperature)."}, "notes": ["In our tests on crystals that have gaps under 1.5 eV and no Pb or Bi, the electronic permittivity was up to 40% off.", "The indices and the reflectance, at normal incidence, hold well below the gap and above the vibrations, and the polarisability is by Clausius and Mossotti's relation. A single permittivity is a mean over directions, and the single index and the reflectance follow from the mean electronic permittivity. The principal indices are listed lowest first, and the birefringence is their spread.", "Tensors have x along a and y in the plane of a and b, and a Born tensor is that of the atom at its site's listed position, with a row for each direction of the field. An element's sites are numbered in the structure's order.", "The listed frequencies are harmonic, at Γ and transverse, with each degenerate set given once. Stability away from Γ wasn't calculated.", "The static permittivity is for a cell that keeps its shape, so it leaves out any part from a piezoelectric strain.", "The values leave out spin–orbit coupling.", "The remaining notes are on the crystal's structure and ground state.", "Without spin–orbit coupling, a narrow gap in r²SCAN+rVV10 of a compound of Sb, Te, Hg or Tl can be too wide as well as too narrow."], "caution": "Some of these results are doubtful; see the notes after them.", "values": {"static_permittivity": 22.7, "electronic_permittivity": 15.8, "ionic_permittivity": 6.9, "refractive_index": 3.98, "principal_refractive_indices": [3.54, 3.834, 4.495], "birefringence": 0.956, "reflectance_below_the_gap": 0.358, "electronic_polarisability_Å3_per_formula_unit": 23.3, "static_permittivity_tensor": [[20.7, 0, -0.5], [0, 30.6, 0], [-0.5, 0, 16.9]], "electronic_permittivity_tensor": [[14.6, 0, -0.3], [0, 20.2, 0], [-0.3, 0, 12.6]], "born_charges_e": [{"site": "La", "mean": 3.27, "tensor": [[3.0, 0, 0.17], [0, 4.0, 0], [0.29, 0, 2.83]]}, {"site": "Al", "mean": 2.15, "tensor": [[2.34, 0, -0.4], [0, 2.26, 0], [-0.32, 0, 1.85]]}, {"site": "Te1", "mean": -3.01, "tensor": [[-2.92, 0, -0.02], [0, -3.72, 0], [-0.14, 0, -2.38]]}, {"site": "Te2", "mean": -2.41, "tensor": [[-2.41, 0, 0.25], [0, -2.54, 0], [0.17, 0, -2.29]]}], "infrared_active_frequencies_cm-1": [79, 85, 114, 132, 135, 141, 174, 206, 284], "permittivity_that_each_adds": [1.11, 0.12, 0.12, 1.14, 1.71, 0.41, 1.42, 0.63, 0.24], "other_optical_frequencies_cm-1": [], "highest_polar_longitudinal_frequency_cm-1": 292}, "structure": {"cell": {"a": 4.488, "b": 4.405, "c": 6.33, "beta": 110.51}, "sites": [["La", "1a", 0, 0, 0], ["Al", "1b", 0.3173, 0.5, 0.399], ["Te", "1a", 0.7184, 0, 0.4174], ["Te", "1b", 0.4232, 0.5, 0.8425]], "relaxed_in": "r²SCAN+rVV10", "starting_structure": "a calculated one from the Alexandria database"}, "ground_state": {"method": "r²SCAN+rVV10", "program": "dft", "energy_above_hull_meV_per_atom": 54, "magnetic_order": "none"}, "notes_on_the_results": {"notes": ["The least direct gap is only 0.73 eV in r²SCAN+rVV10, whose gaps are usually too narrow, so the electronic permittivity and the figures that grow with it may be too large. In our tests r²SCAN's ε∞ was 7% above measurement in GaAs, but 29% in Cu₂O, whose band edge has d states.", "Of the 6.90 that the ions add to the mean permittivity, 1.71 comes from the vibration at 135 cm⁻¹ (kinetic energy 52% Te and 46% La), 1.42 from that at 174 cm⁻¹ (72% Al and 25% Te) and 1.14 from that at 132 cm⁻¹ (62% La and 37% Te). The lowest vibration that adds 0.1 or more is at 79 cm⁻¹ (78% Te and 18% La), and adds 1.11. The polar vibrations' mean frequency, weighted by what each adds and taken over inverse squares, is 124 cm⁻¹.", "The lowest optical vibration's kinetic energy is 78% Te and 18% La, and the highest one's 89% Al."]}, "run_times": {"this_property": ["r²SCAN+rVV10 finite-difference Γ-point phonons with their ground state (4 atoms, 350 k-points): 77 s on 16 vCPUs (Intel Xeon).", "r²SCAN DFPT permittivity and Born charges with their ground state (4 atoms, 350 k-points, further k-points of its own for the field's response): 36 s on 16 vCPUs (AMD EPYC).", "Together these used 30 vCPU-minutes."]}}